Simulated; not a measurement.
{"formula": "Rb6U2Mo4O21", "space_group": "P-1", "property": "band gap", "method": {"name": "HSE06, without phonons or spin–orbit coupling, but for the values that name the coupling", "program": "dft", "known_error": ""}, "notes": ["The change that spin–orbit coupling makes to the gap is from HSE06 made self-consistent with it.", "HSE06's band edges weren't searched for again with the coupling, so its gap with that may really be narrower.", "Coordinates of k are in the reciprocal axes of the conventional cell."], "caution": "The crystal's structure or ground state is in some doubt; see the notes after the results.", "values": {"band_gap_eV": 4.14, "gap_type": "indirect, but nearly direct", "valence_top_at": "zone-boundary point k = (0, 0.5, 0.5)", "conduction_bottom_at": "Γ", "least_direct_gap_eV": 4.16, "least_direct_gap_at": "Γ", "band_gap_with_spin_orbit_eV": 3.78, "gap_type_with_spin_orbit": "direct, or nearly so", "least_direct_gap_with_spin_orbit_eV": 3.78}, "structure": {"cell": {"a": 10.151, "b": 10.174, "c": 13.246, "alpha": 76.83, "beta": 76.2, "gamma": 65.18}, "sites": [["Rb", "2i", 0.0329, 0.281, 0.4305], ["Rb", "2i", 0.1143, 0.333, 0.7764], ["Rb", "2i", 0.1997, 0.9454, 0.9403], ["Rb", "2i", 0.3023, 0.5475, 0.0638], ["Rb", "2i", 0.4147, 0.1353, 0.2199], ["Rb", "2i", 0.4465, 0.725, 0.4308], ["U", "2i", 0.0875, 0.9435, 0.2685], ["U", "2i", 0.2963, 0.6629, 0.7317], ["Mo", "2i", 0.0506, 0.2883, 0.0927], ["Mo", "2i", 0.2605, 0.5, 0.3765], ["Mo", "2i", 0.309, 0.0442, 0.5954], ["Mo", "2i", 0.4777, 0.2361, 0.8631], ["O", "2i", 0.0144, 0.7529, 0.0029], ["O", "2i", 0.081, 0.8696, 0.157], ["O", "2i", 0.0937, 0.5993, 0.8177], ["O", "2i", 0.1087, 0.9998, 0.3816], ["O", "2i", 0.1135, 0.1207, 0.6314], ["O", "2i", 0.1085, 0.8643, 0.7659], ["O", "2i", 0.1588, 0.3862, 0.0295], ["O", "2i", 0.171, 0.1227, 0.1605], ["O", "2i", 0.1796, 0.6951, 0.3612], ["O", "2i", 0.1896, 0.4322, 0.5007], ["O", "2i", 0.2142, 0.4379, 0.2813], ["O", "2i", 0.247, 0.6503, 0.6121], ["O", "2i", 0.3519, 0.0879, 0.4596], ["O", "2i", 0.354, 0.8482, 0.2214], ["O", "2i", 0.3681, 0.6659, 0.8454], ["O", "2i", 0.3735, 0.85, 0.6343], ["O", "2i", 0.377, 0.1201, 0.667], ["O", "2i", 0.3761, 0.401, 0.7851], ["O", "2i", 0.3824, 0.1198, 0.8988], ["O", "2i", 0.4551, 0.4463, 0.3632], ["O", "2i", 0.4819, 0.7274, 0.0268]], "relaxed_in": "r²SCAN", "starting_structure": "a calculated one from the Materials Project"}, "ground_state": {"method": "r²SCAN", "program": "dft", "energy_above_hull_meV_per_atom": 0, "band_gap_eV": 2.59, "band_gap_with_spin_orbit_eV": 2.17, "magnetic_order": "none"}, "notes_on_the_results": {"notes": ["A uranyl group also absorbs light from about 2.5 eV (Skrodzki et al., 2018, Sci. Rep. 8, 11629), by an excitation within the group, which a band gap leaves out.", "The remaining notes are on the crystal's structure and ground state.", "The ground state's band edges weren't searched for again with spin–orbit coupling, so its gap with that may be too wide."]}, "run_times": {"this_property": ["HSE06 single point with band energies, 2 runs (66 atoms, 4 k-points): 12 min (bands at 2 k-points) and 21 min (bands at 8 k-points) on 32 vCPUs (Intel Xeon).", "HSE06+SOC single point with band energies (66 atoms, 4 k-points, bands at 2 k-points): 4.8 h on 16 vCPUs (Intel Xeon).", "Together these used 94 vCPU-hours."]}}